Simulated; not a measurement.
{"formula": "K2NpSnO6", "space_group": "Fm-3m", "property": "band gap", "method": {"name": "HSE06, without phonons or spin–orbit coupling", "program": "dft", "known_error": "We have no test on such magnets, and in our tests on four magnetic dioxides of actinides HSE06 missed the measured gap by 0.3 eV on average."}, "notes": ["Whether the gap is direct is judged in the zone of the magnetic cell, which is twice as large as the crystal's primitive cell and folds its bands.", "Spin–orbit coupling, which is left out, splits a partly filled f shell, and may change this gap markedly.", "The remaining notes are on the crystal's structure and ground state.", "A partly filled 5f shell has several states in r²SCAN, and a calculation can end in one that is up to 0.1 eV per atom above the lowest, with another gap and another ranking of the magnetic orders.", "The ground state's moments on neptunium are the spins alone, without the orbital moments that spin–orbit coupling brings. The real moments on neptunium, and their order, may be quite different, or they may vanish.", "r²SCAN puts the filled 5f levels of neptunium too high and the empty ones too low, so the real gap may be much wider than r²SCAN's, as it was by 1.5 to 2 eV in our tests of three dioxides.", "r²SCAN can choose the wrong magnetic order, or give one to a crystal that really has none."], "structure": {"cell": {"a": 8.264}, "sites": [["K", "8c", 0.25, 0.25, 0.25], ["Np", "4a", 0, 0, 0], ["Sn", "4b", 0.5, 0.5, 0.5], ["O", "24e", 0.2496, 0, 0]], "relaxed_in": "r²SCAN", "starting_structure": "a calculated one from the Alexandria database"}, "values": {"band_gap_eV": 3.3, "gap_type": "indirect", "least_direct_gap_eV": 3.41, "band_gap_with_spin_orbit_eV": null}, "ground_state": {"method": "r²SCAN", "program": "dft", "energy_above_hull_meV_per_atom": 16, "band_gap_eV": 1.96, "band_gap_with_spin_orbit_eV": 1.78, "magnetic_order": "antiferromagnetic"}, "notes_on_the_results": {"notes": ["HSE06 with spin–orbit coupling isn't set up here for magnets. The change that the coupling makes in r²SCAN would leave a gap of 3.12 eV, but what it does to this partly filled shell there needn't hold in HSE06."]}, "run_times": {"this_property": ["HSE06 single point, 2 runs (20 atoms, 32 k-points, spin-polarised): 2.0 to 2.2 min each on 16 vCPUs (Intel Xeon).", "PBEsol+U single point, 2 runs (20 atoms, 8 k-points, spin-polarised): 14 to 16 s each on 4 vCPUs (Intel Xeon).", "PBEsol+U search for the lowest filling of the orbitals (20 atoms, 8 k-points, spin-polarised, light settings): 9 s on 4 vCPUs (Intel Xeon).", "Together these used 69 vCPU-minutes."]}}